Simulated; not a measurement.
{"formula": "AgBi3O4Cl2", "space_group": "Amm2", "property": "band gap", "method": {"name": "HSE06, without phonons or spin–orbit coupling, but for the values that name the coupling", "program": "dft", "known_error": "In our tests on 56 compounds of Tl, Pb or Bi, HSE06 without spin–orbit coupling missed the measured gap by 0.5 eV on average, and was usually too wide."}, "notes": ["The change that spin–orbit coupling makes to the gap is from HSE06 made self-consistent with it.", "In our tests on 16 gaps under 4 eV, HSE06 with the coupling was 0.2 eV narrower than measured on average, and it can be 1 eV narrower in an ionic crystal.", "Coordinates of k are in the reciprocal axes of the conventional cell."], "caution": "The crystal's structure or ground state is in some doubt; see the notes after the results.", "values": {"band_gap_eV": 3.11, "gap_type": "direct", "valence_top_at": "zone-boundary point k = (0, 0, 1)", "conduction_bottom_at": "zone-boundary point k = (0, 0, 1)", "least_direct_gap_eV": 3.11, "band_gap_with_spin_orbit_eV": 2.83, "gap_type_with_spin_orbit": "indirect, but nearly direct", "least_direct_gap_with_spin_orbit_eV": 2.84}, "structure": {"cell": {"a": 5.5, "b": 5.517, "c": 12.144}, "sites": [["Ag", "2a", 0, 0, 0], ["Bi", "2a", 0, 0, 0.2879], ["Bi", "2b", 0.5, 0, 0.4754], ["Bi", "2b", 0.5, 0, 0.79], ["O", "8f", 0.2574, 0.2415, 0.379], ["Cl", "2a", 0, 0, 0.6346], ["Cl", "2b", 0.5, 0, 0.123]], "relaxed_in": "r²SCAN", "starting_structure": "a calculated one, made by putting other elements into a structure from the Materials Project or the Crystallography Open Database and relaxing it with the learned potential PET-OMat"}, "ground_state": {"method": "r²SCAN", "program": "dft", "energy_above_hull_meV_per_atom": 7, "band_gap_eV": 2.16, "band_gap_with_spin_orbit_eV": 1.85, "magnetic_order": "none"}, "notes_on_the_results": {"notes": ["The valence bands are as high at Γ, to within 0.01 eV.", "The remaining notes are on the crystal's structure and ground state.", "Another structure of this formula, one built by analogy with a form of LiBi₃O₄Cl₂, in space group Cmcm, lies 6 meV per atom below the crystal."]}, "run_times": {"this_property": ["HSE06 single point with band energies, 2 runs (10 atoms, bands at 3 k-points): 16 s (3×3×3 k-mesh) and 23 s (48 k-points) on 16 vCPUs (Intel Xeon).", "HSE06+SOC single point with band energies (10 atoms, 3×3×3 k-mesh, bands at 3 k-points): 3.0 min on 16 vCPUs (Intel Xeon).", "Together these used 58 vCPU-minutes."]}}